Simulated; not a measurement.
{"formula": "Pb2TmSbO6", "space_group": "C2/c", "property": "relaxed structure and formation energy", "method": {"name": "r²SCAN", "program": "Our DFT code, and our DFT code for spin–orbit coupling", "known_error": "On compounds of trivalent lanthanides with 4f in the core in our tests, it missed measured volumes by 1.5% and five formation enthalpies by 0.1 eV per atom on average. Its competing phases and elements may have used any of our builds. Put on one zero, their energies agreed within 0.13 meV per atom in nine of ten, but about one magnetic run in fifty ended in another state."}, "notes": ["A learned potential took the relaxation's first steps, and DFT finished it. No distortion of lower symmetry was looked for, except any that an order of spins or orbitals brings, so the crystal may be unstable against one.", "The values with spin–orbit coupling rest on a further run, with no atom moved. All the others leave it out. In our tests on four compounds of Pb, formation energies lay 0.12 eV per atom below measured enthalpies on average without the coupling, and 0.03 below with it.", "The hull is built from a list of measured and predicted phases of these elements, in the same method. Most of those were relaxed by a learned potential and then loosely by DFT, which in a few left the potential's cell as it was.", "A label such as O1 counts that element's sites, in the structure's order.", "Tm is calculated as trivalent, with its 4f electrons held in the core, so their moment and levels are left out. Its PAW file is pslibrary's, regenerated with an added f projector that was set by agreement with VASP.", "The gap in r²SCAN is usually too narrow, unless a real 4f level lies inside it.", "With spin–orbit coupling a gap in r²SCAN is usually too narrow, so it needn't be nearer the real one than the gap without."], "values": {"formation_energy_eV_per_atom": -2.103, "energy_above_hull_meV_per_atom": 18, "band_gap_eV": 3.29, "gap_is_direct": true, "least_direct_gap_eV": 3.29, "density_g_per_cm3": 9.41, "volume_Å3_per_atom": 14.14, "magnetic_order_without_4f_moments": "none", "formation_energy_with_spin_orbit_eV_per_atom": -2.037, "band_gap_with_spin_orbit_eV": 3.0, "least_direct_gap_with_spin_orbit_eV": 3.0, "dimensions_of_bonding": 3, "is_polar": false, "nearest_neighbours_Å": {"Sb–O": 1.99, "Tm–O": 2.17, "Pb–O": 2.47}, "neighbours": {"Pb": "5 O at 2.47 to 2.87 Å [3 more O at 3.03 to 3.08 Å]", "Tm": "6 O (2 at 2.17, 2 at 2.21 and 2 at 2.24 Å) [TmO₆ octahedron, angles 82 to 102°]", "Sb": "6 O (4 at 1.99 and 2 at 2.00 Å) [SbO₆ octahedron, angles 86 to 94°]", "O1": "1 Sb at 2.00 Å, 1 Tm at 2.21 Å and 2 Pb at 2.51 and 2.65 Å", "O2": "1 Sb at 1.99 Å, 1 Tm at 2.24 Å and 2 Pb at 2.47 and 2.87 Å", "O3": "1 Sb at 1.99 Å, 1 Tm at 2.17 Å and 1 Pb at 2.51 Å"}, "shortest_distances_of_other_pairs_Å": {"Pb–Sb": 3.39, "Pb–Tm": 3.44, "Pb–Pb": 3.96}, "lowest_mixture_of_other_formulas": [{"formula": "Pb4TmSb3O13", "space_group": "R3m", "share_of_atoms": 0.525, "formation_energy_eV_per_atom": -1.828, "structure_is_by_analogy": true}, {"formula": "Tm3SbO7", "space_group": "P-1", "share_of_atoms": 0.275, "formation_energy_eV_per_atom": -3.315, "structure_is_by_analogy": true}, {"formula": "PbO", "space_group": "P4/nmm", "share_of_atoms": 0.2, "formation_energy_eV_per_atom": -1.248, "structure_is_from": "the Materials Project"}], "energy_above_that_mixture_meV_per_atom": 18}, "structure": {"cell": {"a": 10.132, "b": 5.83, "c": 10.116, "beta": 108.8}, "sites": [["Pb", "8f", 0.1313, 0.2153, 0.628], ["Tm", "4e", 0, 0.2529, 0.25], ["Sb", "4c", 0.25, 0.25, 0], ["O", "8f", 0.1014, 0.2089, 0.0884], ["O", "8f", 0.1462, 0.0315, 0.8521], ["O", "8f", 0.1535, 0.488, 0.381]], "relaxed_in": "r²SCAN", "before_relaxation": {"source": "a calculated one from the Materials Project", "space_group": "C2/c", "cell": {"a": 10.203, "b": 5.85, "c": 10.22, "beta": 108.49}, "sites": [["Pb", "8f", 0.1308, 0.2394, 0.6254], ["Tm", "4e", 0, 0.2429, 0.25], ["Sb", "4c", 0.25, 0.25, 0], ["O", "8f", 0.0961, 0.2136, 0.083], ["O", "8f", 0.151, 0.0329, 0.8485], ["O", "8f", 0.155, 0.4818, 0.3816]]}}, "notes_on_the_results": {"notes": ["Through its 5 O, Pb shares edges with 1 Pb, 2 Tm and 1 Sb, and corners with 2 Pb (Pb–O–Pb 99°), 1 Tm and 3 Sb. Through its 6 O, Tm shares edges with 4 Pb, and corners with 2 Pb and 6 Sb. Through its 6 O, Sb shares edges with 2 Pb, and corners with 6 Pb and 6 Tm.", "The formation energy is relative to fcc Pb, hcp Tm (with weak ferromagnetic 5d moments in r²SCAN; another order or stacking of that metal may lie slightly lower), rhombohedral Sb and O₂ molecules.", "Another structure of this formula, one from the Materials Project in space group R-3, lies 6 meV per atom above the crystal.", "Formation energies here have false steps from one lanthanide to the next. In our tests against measurement, and relative to La₂O₃, the sesquioxides in plain r²SCAN are bound too weakly by 0.4 eV for each Pr, 0.25 for Nd and 0.1 for Sm, and too strongly for Tb to Tm. The steps are smaller in alloys. The energy above the hull mostly cancels these steps. These calculations overstate the lanthanides' contraction. In our r²SCAN tests against measured cells, insulators' volumes were typically 2% too large with Pr or Nd and 1 to 2% too small with Dy to Tm, against 0.5% too large with Y, La or Lu. Tm's empty 4f level may really lie below the conduction band, and narrow the gap.", "No moments survive from a start with parallel spins.", "The band gap is direct, at the zone-boundary point k = (1, 0, 0). Here k is in the reciprocal axes of the conventional cell.", "The earlier builds can't add it with PAW files that hold 4f electrons in the core. The two runs' gaps are 3.00 eV with the coupling and 3.29 eV without it, and the gap that is given adds that change to the ground state's own."]}, "run_times": {"relaxation_and_ground_state": ["The learned potential PET-OMat, first guess at the structure, which DFT may not use (20 atoms): 8 s on 4 vCPUs (AMD EPYC).", "Our DFT code, r²SCAN single point, 2 runs (20 atoms): 14 s (32 k-points, spin-polarised) and 20 s (160 k-points) on 4 vCPUs (AMD EPYC 9R45).", "Our DFT code, r²SCAN relaxation (20 atoms, 32 k-points, 6 steps): 16 s on 4 vCPUs (Intel Xeon 6975P-C).", "Our DFT code, r²SCAN single point with band energies (20 atoms, 32 k-points, bands at 77 k-points): 12 s on 16 vCPUs (AMD EPYC).", "Our DFT code, r²SCAN single point with band energies (20 atoms, 32 k-points, bands at 12 k-points): 19 s on 4 vCPUs (Intel Xeon).", "Our DFT code, r²SCAN single point with band energies (20 atoms, 24 k-points, bands at 9 k-points): 36 s on 4 vCPUs (Intel Xeon).", "Our DFT code, r²SCAN+SOC single point with band energies (20 atoms, 24 k-points, bands at 9 k-points, with a search for the band edges over many further k-points): 2.8 min on 4 vCPUs (Intel Xeon).", "Together these used 22 vCPU-minutes."]}}